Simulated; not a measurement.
{"formula": "SrLaI4", "space_group": "C2/c", "property": "Seebeck coefficient against doping and temperature", "of": {"carriers": "electrons"}, "method": {"name": "Boltzmann equation at a constant relaxation time, on r²SCAN's bands with spin–orbit coupling and without rVV10", "program": "The DFT code and BoltzTraP2 26.3.1", "known_error": "In our tests on six undoped semimetals at 300 K, it had the wrong sign in four, and missed the measured coefficients by 9 to 177 μV/K. In later tests with the DFT code on ScAs and WSi₂, whose bands overlap by over 1 eV, it had the right signs, and missed their small coefficients by up to 7 μV/K. In our tests on 18 doped crystals with gaps under 1 eV in r²SCAN, it missed 76 measured coefficients by 24 μV/K in the median, and nine in ten by under 100."}, "notes": ["BoltzTraP2 interpolated the bands from 572 k-points that symmetry leaves distinct, and misses further points near the edges by about 9 meV.", "Each mass is that of one parabolic band with as many electrons and the same conductivity or Seebeck coefficient. Those are of the electrons alone, and count the undoped crystal's own among them. The Seebeck mass is null where no such band was found.", "While one sign of carrier conducts, the coefficient depends on how the relaxation time changes with energy, and not on its length. The second set of values has scattering in proportion to the density of states, which in doped crystals missed measurements by more, nearly always falling short, and sometimes had the wrong sign. Among undoped semimetals it had the measured sign in CoSi, NbP, NbAs, TaAs and ScAs, but on r²SCAN's bands not in Fe₂VAl.", "Doping only moves the Fermi level in the static crystal's bands, which is crude at 10²¹ per cm³. Phonon drag and polarons are left out, and whether the crystal can be so doped or so heated isn't calculated."], "caution": "Some of these results are doubtful; see the notes after them.", "structure": {"cell": {"a": 10.236, "b": 14.862, "c": 7.437, "beta": 124.59}, "sites": [["Sr", "4e", 0, 0.1357, 0.25], ["La", "4e", 0, 0.5001, 0.25], ["I", "8f", 0.1234, 0.321, 0.5925], ["I", "8f", 0.1936, 0.0626, 0.7631]], "relaxed_in": "r²SCAN+rVV10", "starting_structure": "a measured one from the Crystallography Open Database"}, "values": {"net_doping_per_cm3": [1e+18, 1e+19, 1e+20, 1e+21], "seebeck_coefficient_microvolt_per_K": {"300 K": [5, 1, -26, 32], "600 K": [13, 12, 4, 39], "900 K": [17, 17, 17, 35]}, "seebeck_coefficient_with_scattering_by_density_of_states_microvolt_per_K": {"300 K": [21, 14, -37, 86], "600 K": [29, 28, 14, 86], "900 K": [33, 33, 33, 70]}, "seebeck_coefficient_by_axis_microvolt_per_K": {"best conducting": {"300 K": [5, 1, -26, 35], "600 K": [13, 12, 4, 42], "900 K": [18, 18, 17, 37]}, "second": {"300 K": [16, 14, -7, -102], "600 K": [2, 0, -22, -133], "900 K": [-38, -40, -60, -148]}, "third": {"300 K": [-13, -12, -6, -152], "600 K": [-25, -27, -38, -177], "900 K": [-76, -78, -99, -180]}}, "conductivity_over_relaxation_time_1e18_per_ohm_m_s": {"300 K": [42, 42, 46, 32], "600 K": [51, 51, 51, 40], "900 K": [54, 54, 53, 45]}, "conductivity_over_relaxation_time_by_axis_1e18_per_ohm_m_s": {"best conducting": {"300 K": [120, 120, 140, 93], "600 K": [150, 150, 150, 120], "900 K": [160, 160, 160, 130]}, "second": {"300 K": [0.33, 0.33, 0.32, 1.4], "600 K": [0.4, 0.4, 0.4, 1.3], "900 K": [0.48, 0.48, 0.49, 1.1]}, "third": {"300 K": [0.15, 0.15, 0.16, 0.58], "600 K": [0.15, 0.16, 0.16, 0.61], "900 K": [0.18, 0.18, 0.2, 0.55]}}, "undoped_seebeck_coefficient_microvolt_per_K": {"300 K": 6, "600 K": 13, "900 K": 17}, "undoped_seebeck_coefficient_with_scattering_by_density_of_states_microvolt_per_K": {"300 K": 21, "600 K": 29, "900 K": 33}, "undoped_seebeck_coefficient_by_axis_microvolt_per_K": {"best conducting": {"300 K": 6, "600 K": 13, "900 K": 18}, "second": {"300 K": 17, "600 K": 2, "900 K": -38}, "third": {"300 K": -13, "600 K": -25, "900 K": -76}}, "undoped_conductivity_over_relaxation_time_1e18_per_ohm_m_s": {"300 K": 42, "600 K": 51, "900 K": 54}, "undoped_conductivity_over_relaxation_time_by_axis_1e18_per_ohm_m_s": {"best conducting": {"300 K": 120, "600 K": 150, "900 K": 160}, "second": {"300 K": 0.33, "600 K": 0.4, "900 K": 0.48}, "third": {"300 K": 0.15, "600 K": 0.15, "900 K": 0.18}}, "undoped_carriers_of_each_sign_per_cm3": {"300 K": 6.2e+19, "600 K": 1e+20, "900 K": 1.6e+20}, "fermi_level_above_the_conduction_band_bottom_eV": {"300 K": [0.01, 0.02, 0.05, 0.33], "600 K": [0.01, 0.01, 0.05, 0.28], "900 K": [0.0, 0.0, 0.03, 0.22]}, "conductivity_mass_in_electron_masses": {"300 K": [0.084, 0.085, 0.093, 0.89], "600 K": [0.12, 0.12, 0.14, 0.72], "900 K": [0.2, 0.2, 0.22, 0.7]}, "seebeck_mass_in_electron_masses": {"300 K": [0.93, 0.92, 0.74, null], "600 K": [0.57, 0.57, 0.48, null], "900 K": [0.5, 0.49, 0.45, null]}, "highest_power_factor_over_relaxation_time_1e10_W_per_m_K2_s": {"300 K": 3.3}, "doping_at_that_power_factor_per_cm3": {"300 K": 1e+20}, "seebeck_coefficient_at_that_power_factor_microvolt_per_K": {"300 K": -27}, "overlap_of_these_bands_eV": 0.04}, "ground_state": {"method": "r²SCAN+rVV10", "program": "dft", "energy_above_hull_meV_per_atom": 0, "magnetic_order": "none"}, "notes_on_the_results": {"notes": ["The undoped crystal's own electrons and holes change the coefficient by 10 μV/K or more up to 10²⁰ per cm³ at 300 K, up to 10²⁰ at 600 K and up to 10²¹ at 900 K, and the second set's often at heavier doping and lower temperature too. Those values, of which some even have their sign reversed, hang on the overlap, and on giving electrons and holes the same relaxation time. r²SCAN can close a real gap.", "The bands have an overlap of 0.04 eV, against a gap or overlap of under 0.05 eV without spin–orbit coupling. A narrow gap or an overlap can change much with the method, and these results with it. r²SCAN puts empty f bands too low and filled ones too high, so these results would be unreliable if the narrow f bands of La lay near a band edge, which this calculation doesn't tell.", "Within 0.3 eV of their bottom, the conduction bands have minima at the zone-boundary point k = (0, 0, 0.5) (one valley). Here k is in the reciprocal axes of the conventional cell. Valleys with a barrier of under 15 meV between them count as one.", "If the real crystal has a gap, even HSE06 may leave it too narrow or closed, since the structure was relaxed without one, which can move the bonds that set it.", "The undoped values hang on the overlap, and the coefficient above all on the assumption that electrons and holes have the same relaxation time.", "The values without an axis are for grains of all orientations side by side. In so low a symmetry the axes are the conductivity's principal ones, which are found anew at each doping and temperature. It can conduct under 5% as well along the second and along the third as it does at best, so the coefficient there is of little use, and a few carriers of the other sign can set it.", "The highest power factor is sought among the dopings of 10¹⁷ to 10²¹ per cm³ that give the coefficient the carriers' own sign, and leave the Fermi level within 0.5 eV of the overlap. At 600 and 900 K there is no such doping. At 300 K its coefficient is under 100 μV/K in size, so the carriers' own conduction of heat would leave a poor thermoelectric.", "The remaining notes are on the crystal's structure and ground state.", "The ground state's bands, in r²SCAN+rVV10, touch or overlap only slightly, and that functional can close a real gap."]}, "run_times": {"this_property": ["r²SCAN single point, 2 runs (12 atoms): 14 s (3×3×3 k-mesh) and 36 s (80 k-points) on 4 vCPUs (Intel Xeon).", "r²SCAN single point with band energies (12 atoms, 60 k-points, bands at 99 k-points): 54 s on 16 vCPUs (Intel Xeon).", "r²SCAN single point with band energies (12 atoms, 60 k-points, bands at 10 k-points): 44 s on 4 vCPUs (Intel Xeon).", "r²SCAN+SOC single point with band energies, 5 runs (12 atoms, 40 k-points): from 33 s (bands at 27 k-points) to 4.1 min (bands at 188 k-points) on 16 vCPUs (Intel Xeon), summing to 11 min.", "BoltzTraP2, band interpolation and Boltzmann transport (12 atoms, 13 bands, 572 irreducible k-points): 17 s on 4 vCPUs (AMD EPYC).", "BoltzTraP2, band interpolation and search for valleys (12 atoms, 13 bands, 572 irreducible k-points): 12 s on 4 vCPUs (AMD EPYC).", "Together these used 3.2 vCPU-hours."]}}